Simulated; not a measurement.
{"step": "Rh(EtCp)(chd)* → Rh(cyclo[C(CHCH3)CHCHCHCH])(chd)* + H*", "covered_by": "NH*, 9 in the cell, or 5.7 a nm²", "abbreviations": {"EtCp": "ethylcyclopentadienyl, C7H9", "chd": "1,3-cyclohexadiene, C6H8"}, "face": "Rh(111)", "about": "Part of a network of reactions for the thermal atomic layer deposition of Rh on itself. The slab was cut from the crystal at rev-vdW-DF2's lattice (a = 3.811 Å), and is 6.6 Å thick, with its lowest 50% of atoms held. In rev-vdW-DF2's tests of this slab with Cl, CO and an adatom, a finer k-mesh than the energies' moved an energy of adsorption by up to 0.01 eV (0.6%), a wider cell (where the site was the same) by 0.04 eV (2.1%), and more held layers by 0.06 eV (3.0%), where the percentages are of those energies' mean size. The clean slab has no moment in rev-vdW-DF2, but r²SCAN+rVV10 has a magnetic state that is 3 meV an atom lower, which isn't used.", "method": "Plane-wave PAW DFT in our DFT code. rev-vdW-DF2 made the structures and vibrations, from starts that learned potentials proposed, and r²SCAN+rVV10, optB88-vdW and RPBE are single points on those structures. optB88-vdW is close kin to rev-vdW-DF2, so their agreement shows little. RPBE has no dispersion, so it binds large fragments too weakly, to the slab and to each other. A star marks what is adsorbed. Energies are electronic, with no zero-point energy unless they say so. PET-MAD ran with D3 dispersion. The slab is Rh100, with its lowest 50 atoms held, in a cell of 1.57 nm² by 27.5 Å, with a dipole correction. Its k-mesh is 2×2 shifted for structures and 3×3 for energies, which are extrapolated from a Gaussian smearing of 0.2 eV. Each energy had a search for lower electronic states. rev-vdW-DF2's also tested for a magnet, and the other methods have spin only where it found one. In a bond or a structure the slab's atoms are marked (s) and the layer's (l), and z is from the slab's highest atom under the layer alone. Atoms count as bonded within 1.22 times the sum of their covalent radii plus 0.1 Å, and hollows of different stacking aren't told apart. Wavenumbers are with the slab held still, so by the reduced mass the stretch of a bond to one of its atoms is too low, by up to about half where that atom is much the lighter. The layer is held still too, so the stretch of a heavy atom's bond to one of its light atoms can be several times too low. The layer's copies are spectators, and whatever the equation names is added to them. Every structure has that same count, which stay whole on the slab but are arranged anew, and its energy is taken against the layer alone, as its own search arranged it, which needn't be the lowest way. What is added can squeeze the spectators into the rest of a small cell, which can cost more than on a wide face at this coverage. Only a metal atom that is added, bare or in a complex, may bond to spectators, and not if one of its ligands is their like. Any other bond to one counts as another species, and so as another step. Whether such a layer would form, or last at a process's temperature, isn't tested here. Each reactant and product is at its lowest found, in a cell of its own with the whole layer. But Rh(EtCp)(chd)* was sought by landing the free molecule, so a lower form may lie behind a barrier. A path may pass through such a form, and the values still count from the given one.", "the_layer_alone_in_rev-vdW-DF2": {"copies_by_their_bonds": {"N to 3 Rh": 9}}, "search": "The learned potential PET-MAD began 18 scans and 40 guesses with the bonds half made, tried tops in 112 further arrangements of the spectators, and refined the lowest. DFT tried 3 of its lowest paths, and a lower one may exist. Moves between sites, of the spectators too, are taken to be faster than the step.", "known_errors": ["Against 15 barriers of small molecules on Ru, Rh, Ir and NiAl, derived from measurements (three are those of functionals that match molecular beams, one of them RPBE), the mean absolute error was 0.41 eV (46% of the mean size) in rev-vdW-DF2, 0.50 (55%) in r²SCAN+rVV10, 0.35 (39%) in optB88-vdW and 0.16 (18%) in RPBE. On average rev-vdW-DF2 put the 7 from the gas 0.56 eV (77%) too low, the 5 splittings on the surface 0.29 eV (31%) too low and the 3 recombinations 0.28 eV (22%) too high. In rev-vdW-DF2, 29 differences between them of over 0.2 eV (0.87 on average) were 58% off, and 86% had the right sign. So rev-vdW-DF2 missed our pass mark (0.2 eV and 25%, with differences under 50% off and 85% right in sign). RPBE met it. Trends between faces are barely tested. No measured case had a halogen, a precursor or a large ligand, or was on Mo or a silicide.", "In all 26 whole reactions that were checked against tabulated enthalpies (of metal halides, carbonyls and RuO₄), all four methods put the way from the gaseous precursor to the film too far uphill, by a mean 1.6 to 1.9 eV a molecule (47% to 57% of the mean size). Their spread doesn't show this error, and how it's shared among the steps is unknown.", "That check is of clean faces. Among spectators only two values were checked, water's binding among O on Ru and CO's barrier to burning among O on Rh (with 0.44 of a layer, against the measured 0.5), and the mean absolute error was 0.18 eV (20% of the mean size) in rev-vdW-DF2, 0.33 (37%) in r²SCAN+rVV10, 0.18 (21%) in optB88-vdW and 0.27 (30%) in RPBE. These are too few for a pass.", "A lower arrangement may exist. A fragment that is no step's reactant has seldom had such a start.", "Of 161 random states and tops on covered faces, a search twice as long from another seed found one lower by over 0.1 eV for 29 (18%), by 1.12 eV at most, and only a higher one for 25. It found one for 1 of the 2 that had none.", "In 14 random cases with no spin in the narrower cells, VASP's r²SCAN+rVV10 gave the saddles' heights over their two ends within 0.008 eV of this program's on average (1.0% of their mean size), and 0.04 eV at worst."], "outcome": "The top is a saddle that was converged on DFT's forces, with a negative curvature along its mode. DFT relaxations from its two sides gave the structures before and after it. Those could stop at 0.05 eV/Å, so either may be a shelf and no true minimum.", "top_above_the_reactants_eV": {"covered": {"rev-vdW-DF2": 1.24, "r²SCAN+rVV10": 1.03, "optB88-vdW": 1.49, "RPBE": 2.19, "range": "1.16 eV, 78% of their mean size (0.46 eV without RPBE)"}, "clean": {"rev-vdW-DF2": 0.36, "r²SCAN+rVV10": 0.32, "optB88-vdW": 0.45, "RPBE": 0.55}}, "top_above_the_free_molecule_eV": {"covered": {"rev-vdW-DF2": 0.24, "r²SCAN+rVV10": -0.21, "optB88-vdW": 0.27, "RPBE": 2.61, "range": "2.82 eV, 339% of their mean size (0.48 eV without RPBE)", "signs": "differ"}, "clean": {"rev-vdW-DF2": -1.14, "r²SCAN+rVV10": -1.59, "optB88-vdW": -1.07, "RPBE": 1.1}}, "rise_of_the_top_from_the_clean_face_eV": {"rev-vdW-DF2": 1.38, "r²SCAN+rVV10": 1.38, "optB88-vdW": 1.34, "RPBE": 1.52, "range": "0.18 eV, 13% of their mean size (0.04 eV without RPBE)", "signs": "agree"}, "rates": {"about": "By transition-state theory, at kT/h over the highest in free energy of the top and the two sides, with no tunnelling, diffusion or count of equivalent paths. Where two fragments meet, a constant is per site, and is to be multiplied by both coverages. The adsorbate's atoms vibrate harmonically on a rigid slab, with imaginary modes and those under 50 cm⁻¹ raised to that, which understates the entropy of what is loosely bound. They leave out the layer's own vibrations and the entropy of its arrangements. The products apart have no energy here, so no rise to them is counted.", "°C": [200, 300, 400], "forward": {"rev-vdW-DF2_zero_point_change_to_the_top_eV": -0.25, "rev-vdW-DF2_prefactor_over_the_top_at_300_°C_per_s": "3.5e+12", "log10_rate_constant_per_s": {"rev-vdW-DF2": [1.9, 3.9, 5.3], "r²SCAN+rVV10": [4.1, 5.7, 6.8], "optB88-vdW": [-0.8, 1.6, 3.4], "RPBE": [-8.3, -4.5, -1.9], "range": [12.4, 10.2, 8.7], "range_without_RPBE": [4.9, 4.1, 3.4]}}, "from_the_gas": {"about": "Of an ideal gas that is trapped at every collision, and then either leaves or takes this step, on 15 sites a nm². It assumes a free way to where the path begins, which may be a ready hole in the layer, so the real chance may be orders of magnitude lower.", "collisions_per_site_and_s_at_10_Pa": [4900.0, 4400.0, 4100.0], "log10_chance_per_collision_if_the_way_in_is_free": {"rev-vdW-DF2": [-6.2, -5.9, -5.6], "r²SCAN+rVV10": [-1.3, -1.9, -2.2], "optB88-vdW": [-6.4, -6.1, -5.8], "RPBE": [-31.4, -26.7, -23.3], "range": [30.1, 24.8, 21.1], "range_without_RPBE": [5.1, 4.2, 3.6]}}}, "in_rev-vdW-DF2": {"apart": {"Rh(EtCp)(chd)*": "no bond to the slab"}, "along_the_path": {"before": {"eV_against_the_top_on_the_structures_mesh": -0.6, "parting_C6–H8_Å": 1.12, "bonded": "C to 1 Rh (×2)"}, "top": {"eV_against_the_top_on_the_structures_mesh": 0.0, "parting_C6–H8_Å": 1.46, "bonded": "C to 1 Rh (×4); H to 1 Rh"}, "after": {"eV_against_the_top_on_the_structures_mesh": -0.58, "parting_C6–H8_Å": 2.38, "bonded": "C to 1 Rh (×4); H to 3 Rh"}}, "at_the_top": {"bonds_to_the_slab_Å": {"C6–Rh(s)": [2.37], "H8–Rh(s)": [1.67], "C10–Rh(s)": [2.2], "C12–Rh(s)": [2.28], "C16–Rh(s)": [2.47]}, "own_bonds_Å": {"C2–C6": 1.52, "Rh1–C9": 2.27, "C6–C9": 1.48, "Rh1–C10": 2.45, "C9–C10": 1.48, "Rh1–C12": 2.43, "C10–C12": 1.48, "Rh1–C14": 2.16, "C12–C14": 1.46, "Rh1–C16": 2.26, "C9–C16": 1.45, "C14–C16": 1.44, "Rh1–C18": 2.12, "Rh1–C20": 2.12, "C18–C20": 1.44, "Rh1–C22": 2.15, "C20–C22": 1.43, "C22–C24": 1.51, "C24–C27": 1.54, "Rh1–C30": 2.19, "C18–C30": 1.42, "C27–C30": 1.51}, "bader_charge_e": -0.09, "bader_charges_e": {"Rh1": 0.42, "C2": 0.03, "C6": -0.05, "C9": -0.09, "C10": -0.13, "C12": -0.11, "C14": -0.11, "C16": -0.14, "C18": -0.1, "C20": -0.1, "C22": -0.07, "C24": 0.06, "C27": 0.06, "C30": -0.08}, "work_function_eV": {"the_layer_alone": 3.68, "with_it": 3.2}, "wavenumbers_cm-1": "895i 33 37 48 73 76 80 94 122 138 162 171 208 225 242 249 282 325 338 365 401 410 440 474 498 511 537 557 583 609 705 736 751 772 792 803 812 815 835 860 863 880 901 938 945 966 978 989 1005 1011 1023 1034 1047 1090 1104 1126 1142 1165 1191 1222 1236 1250 1286 1299 1300 1319 1331 1342 1382 1387 1405 1417 1419 1435 1447 1451 1739 2884 2900 2925 2930 2945 2966 2996 3004 3032 3034 3052 3071 3085 3093 3140 3171", "to_the_nearest_spectators_Å": ["H5–H(l) 2.41", "H17–N(l) 2.45", "H13–N(l) 2.52"], "structure_Å": "Rh1 0.00 0.00 4.14; C2 0.67 -3.50 3.06; H3 1.66 -3.45 2.59; H4 0.74 -3.14 4.10; H5 0.37 -4.56 3.08; C6 -0.36 -2.68 2.30; H7 -1.38 -2.84 2.69; H8 -0.77 -3.61 1.25; C9 -0.11 -1.23 2.23; C10 -1.13 -0.19 1.98; H11 -2.17 -0.31 2.29; C12 -0.44 1.12 2.04; H13 -0.96 2.04 2.33; C14 0.94 0.86 2.39; H15 1.72 1.61 2.49; C16 1.18 -0.56 2.29; H17 2.13 -1.05 2.47; C18 -1.11 -0.14 5.94; H19 -2.20 -0.11 5.90; C20 -0.33 1.07 5.94; H21 -0.80 2.05 5.91; C22 1.08 0.88 5.79; H23 1.67 1.77 5.57; C24 1.81 -0.24 6.49; H25 2.74 -0.45 5.95; H26 2.12 0.09 7.50; C27 0.94 -1.52 6.58; H28 1.49 -2.38 6.18; H29 0.72 -1.76 7.64; C30 -0.36 -1.35 5.83; H31 -0.93 -2.27 5.64; Rh(s) -0.09 -2.83 -0.06; Rh(s) -1.42 -0.47 -0.18; Rh(s) -0.06 1.76 -0.12; Rh(s) 1.27 -0.51 -0.17; H(l) 1.17 -6.65 2.17; N(l) 3.90 -2.07 1.13; N(l) -2.82 3.29 1.17"}}, "notes": ["Rh(EtCp)(chd)* is bound differently on the clean face (C to 1 Rh (×4)), so the two faces' values are of unlike states.", "In RPBE the reactant lies above the free molecule at this structure, so barriers and rates from that state mean little there."], "doubts": ["The barrier to getting through the layer from the gas has no estimate here, and may be what limits this step."], "run_times": ["a search for a fragment's layers with the learned potential PET-MAD (162 atoms): 2,649 s on 16 vCPUs (AMD EPYC).", "anneals by molecular dynamics, and relaxations with a learned potential, and not DFT (118 atoms): 111 s on one shared H100.", "relaxations with a learned potential, and not DFT (118 atoms): 1 s on one shared H100.", "rev-vdW-DF2 relaxation of a slab in our DFT code, 4 runs (118 atoms): 83 to 121 s each on 16 vCPUs (AMD EPYC).", "rev-vdW-DF2 single point on a slab in our DFT code, with a search for lower electronic states, 4 runs (118 to 149 atoms): 78 to 3,146 s each on 16 vCPUs (AMD EPYC, Intel Xeon).", "a search for a fragment's poses with the learned potential PET-MAD (131 atoms): 1,600 s on 16 vCPUs (AMD EPYC).", "a search for a step's saddles with the learned potential PET-MAD, 2 runs (131 to 149 atoms): 827 to 1,590 s each on 16 vCPUs (AMD EPYC, Intel Xeon).", "a search for a fragment's poses among spectators with the learned potential PET-MAD (149 atoms): 997 s on 16 vCPUs (Intel Xeon).", "rev-vdW-DF2 search for a saddle and its ends in our DFT code, with the learned potential PET-MAD choosing the steps (149 atoms): 2,607 s on 16 vCPUs (Intel Xeon).", "r²SCAN+rVV10 single point on a slab in our DFT code, with a search for lower electronic states, 2 runs (118 to 149 atoms): 411 to 445 s each on 16 vCPUs (AMD EPYC).", "optB88-vdW single point on a slab in our DFT code, with a search for lower electronic states, 2 runs (118 to 149 atoms): 148 to 163 s each on 16 vCPUs (AMD EPYC).", "RPBE single point on a slab in our DFT code, with a search for lower electronic states, 2 runs (118 to 149 atoms): 116 to 118 s each on 16 vCPUs (AMD EPYC).", "rev-vdW-DF2 force constants of an adsorbate by finite differences in our DFT code, 6 runs (149 atoms): 1,775 to 6,209 s each on 16 vCPUs (AMD EPYC, Intel Xeon)."]}